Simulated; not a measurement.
{"formula": "Mg5Ag5Ga2", "space_group": "C2/m", "property": "optical response and colour of a metal", "method": {"name": "r²SCAN", "program": "dft", "known_error": "In our tests on 21 metals, its reflectance near 633 nm missed the measured one by 4 percentage points in the median, but by 19 to 28 in copper, TiN and AuAl₂, and in an earlier test by 38 in VN."}, "notes": ["The spectrum is that of independent particles, without local fields or spin–orbit coupling. The free electrons' damping isn't calculated, but taken as 0.1 eV. The transitions between bands are smeared by 0.1 eV, and their lifetimes, which would smooth peaks and dips, are left out.", "A reflectance is a flat surface's at normal incidence, and the colour is that of its mirror reflection in daylight. They and ε are means over polarisations. The film is free-standing and has that mean ε, and the sunlight is AM1.5G. The sphere is far smaller than the wavelength, and a value for a range is a mean over photon energy.", "r²SCAN puts the filled d bands of Ag too high, so any transitions from them begin too low, in a true metal by some tenths of an eV.", "The lowest plasmon is taken as the first energy at which ε₁ rises through zero with an ε₂ under 2, or under 5 if that zero is sharp. The strongest peak of energy loss can lie far higher. Over 8 eV ε₁ often grazes zero, so the plasmon can be many eV wide, and another zero could have counted. Its energy hasn't been tested against measurement."], "values": {"unscreened_plasma_energy_of_free_electrons_eV": 6.21, "least_unscreened_plasma_energy_over_polarisations_eV": 5.57, "polarisation_of_plasmon_and_onset": "in the direction in which the crystal conducts best", "lowest_plasmon_eV": 9.85, "interband_onset_eV": null, "reflectance_percent": {"450 nm": 76, "550 nm": 74, "633 nm": 74, "650 nm": 74}, "permittivity_at_633_nm": {"ε1": -19, "ε2": 22}, "interband_ε2": {"0.5 eV": 94, "0.75 eV": 72, "1 eV": 49, "1.25 eV": 38, "1.5 eV": 31, "2 eV": 21, "3 eV": 8.1, "5 eV": 2.2}, "plasmonic_quality_−ε1/ε2_at_633_nm": 0.87, "colour_CIELAB": {"L*": 89, "a*": 0, "b*": -1, "C*": 1}, "sunlight_absorbed_by_an_opaque_piece_percent": 23, "daylight_through_a_10_nm_film_percent": 19, "width_of_hyperbolic_range_eV": 0.0, "absorption_of_a_small_sphere_in_water_um2_per_um3": {"400 to 700 nm": 10, "700 to 1350 nm": 2.8}, "mean_interband_ε2_from_800_to_2500_nm": 54}, "structure": {"cell": {"a": 13.488, "b": 3.58, "c": 10.326, "beta": 120.18}, "sites": [["Mg", "2a", 0, 0, 0], ["Mg", "4i", 0.0943, 0, 0.7506], ["Mg", "4i", 0.1603, 0, 0.499], ["Ag", "2d", 0, 0.5, 0.5], ["Ag", "4i", 0.237, 0, 0.2535], ["Ag", "4i", 0.4317, 0, 0.7512], ["Ga", "4i", 0.3251, 0, 0.9928]], "relaxed_in": "r²SCAN", "starting_structure": "a calculated one from the Alexandria database"}, "ground_state": {"method": "r²SCAN", "program": "dft", "energy_above_hull_meV_per_atom": 44, "magnetic_order": "none"}, "notes_on_the_results": {"notes": ["The free electrons' plasma energy is 6.21 eV (6.7 along b, 6.4 at 4° from c and 5.6 nearly perpendicular to the bc plane). The plasmon is given for light polarised in the direction in which the crystal conducts best. With the transitions between bands, the lowest plasmon lies at 9.85 eV, where that polarisation's ε₁ rises through zero and ε₂, with the free electrons' part, is 1.1.", "For light polarised in the direction in which the crystal conducts best, the ε₂ of the transitions between bands is already over 1 at 0.3 eV, the lowest energy that is looked at, so no onset is given. A clear window, in which it stays under 1 just above the plasmon, is looked for only where the plasmon lies under 5 eV.", "At 633 nm, by axis, ε is −24 + 25i at 21° from a, −23 + 19i along b and −10 + 21i at 52° from c. Depending on the polarisation, the reflectance runs from 66 to 78%, a contrast of 12 points.", "The absorption of a small sphere of it in water has no strong, clear peak between 0.5 and 5 eV, but rises to 246 μm² per μm³ by 5 eV. The sphere's plasmon needs ε₁ near −3.5 and a small ε₂."]}, "run_times": {"this_property": ["r²SCAN single point with independent-particle optics (12 atoms, 288 k-points, 152 bands, k·p interpolation between the k-points): 49 s on 16 vCPUs (AMD EPYC)."]}}